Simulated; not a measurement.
{"formula": "VCr", "space_group": "Imma", "property": "magnetic ground state among collinear orders", "method": {"name": "r²SCAN", "program": "dft", "known_error": "On metals of V to Ni other than oxides and halides in our tests, it told rightly whether a magnet has a net moment or is an antiferromagnet in 82 of 96, made strong magnets' net moments 14% too large on average, and gave moments to 13 of 22 that have no magnetic order. Its competing phases and elements may have used one too. Put on one zero, their energies agreed within 0.13 meV per atom in nine of ten, but about one magnetic run in fifty ended in another state."}, "notes": ["The moments are spins alone, and a site's is that within a sphere whose radius is about 0.4 of its atom's shortest bond.", "r²SCAN puts the magnetic metals Cr, Fe and Co too low in energy beside many of their compounds, so one that has been made can seem unstable, most of all where that element is among its competing phases.", "r²SCAN can give a metal moments that are too large, or that the real one lacks, and can choose the wrong order."], "caution": "Some of these results are doubtful; see the notes after them.", "structure": {"cell": {"a": 2.938, "b": 4.082, "c": 8.397}, "sites": [["V", "4e", 0, 0.25, 0.1196], ["Cr", "4e", 0, 0.25, 0.629]], "relaxed_in": "r²SCAN", "starting_structure": "a calculated one from the Open Quantum Materials Database"}, "values": {"magnetic_order": "antiferromagnetic", "kind_of_order_is_decided_in_this_method": true, "net_moment_μB_per_formula_unit": 0.0, "site_moments_μB": {"V": [0.82, -0.82], "Cr": [1.42, -1.42]}, "list_of_orders": [{"order": "the ground state's order (spins opposed in all of the Cr–Cr pairs at 2.46 Å and all of the Cr–V pairs at 2.48 Å)", "energy_meV_per_magnetic_atom": -4.5}, {"order": "no moments", "energy_meV_per_magnetic_atom": 0}]}, "ground_state": {"method": "r²SCAN", "program": "dft", "energy_above_hull_meV_per_atom": 36}, "notes_on_the_results": {"notes": ["By their coarse meshes of k-points, the list's energies can be several meV off.", "Another structure of this formula, one built by analogy with a form of VMn, in space group Pm-3m, lies 6 meV per atom below the crystal.", "Spins are opposed in all of the Cr–Cr pairs at 2.51 Å and in all of the Cr–V pairs at 2.52 Å. The spins form alternating (100) layers, 1.5 Å apart.", "This is the lowest state found from 27 collinear starts. The list's distances and energies, per V or Cr atom, are from rougher runs with fewer k-points, on the structure relaxed from parallel spins. With the two compared states relaxed and with the full k-points, this state lies 9.5 meV per V or Cr atom below the state without moments."]}}